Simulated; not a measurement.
{"formula": "LaCoB5O10", "space_group": "P2_1/c", "property": "electric field gradients and quadrupole couplings", "method": {"name": "r²SCAN+U (U = 2.3 eV on Co)", "program": "dft", "known_error": "In our tests on 74 crystals, none a known magnet or with a U, 83 quadrupole couplings lay typically 10% from the measured ones, but small ones can be far off, and in four salts with nearly degenerate d orbitals Fe's Mössbauer splittings were mostly 1.6 to 3 times too large."}, "notes": ["The gradients are for atoms at rest. Vzz is the tensor's principal value of largest size. A coupling is the size of eQVzz/h, for the isotope's tabulated quadrupole moment Q (Stone, IAEA, INDC(NDS)-0833, 2021). A site's number counts its element's sites in the structure's order.", "The gradients are those of the magnetic state, whose order, uneven filling of the orbitals or slight distortion can give a site a gradient or an asymmetry that the structure's symmetry forbids. Where it makes a site's atoms differ, the largest is given. An NQR line leaves out the hyperfine field of that order, which would split it.", "The remaining notes are on the crystal's structure and ground state.", "In our tests on oxides, the gap in r²SCAN with a U missed measured ones by 0.5 eV on average, and was about as often too wide as too narrow.", "r²SCAN+U can choose the wrong magnetic order, or give one to a crystal that really has none."], "caution": "Some of these results are doubtful; see the notes after them.", "values": {"sites": {"La": {"Vzz_1e21_V_per_m2": -16.2, "asymmetry": 0.34, "isotope": "139La", "quadrupole_coupling_size_MHz": 80.7, "highest_NQR_line_MHz": 17.1}, "Co": {"Vzz_1e21_V_per_m2": 7.31, "asymmetry": 0.92, "isotope": "59Co", "quadrupole_coupling_size_MHz": 74.2, "highest_NQR_line_MHz": 14.4}, "B1": {"Vzz_1e21_V_per_m2": 0.24, "asymmetry": 0.3, "Vzz_axis": "at 47° to its shortest bond (to O)", "isotope": "11B", "quadrupole_coupling_size_MHz": 0.236, "highest_NQR_line_MHz": 0.12}, "B2": {"Vzz_1e21_V_per_m2": 2.53, "asymmetry": 0.31, "Vzz_axis": "at 88° to its shortest bond (to O)", "isotope": "11B", "quadrupole_coupling_size_MHz": 2.49, "highest_NQR_line_MHz": 1.26}, "B3": {"Vzz_1e21_V_per_m2": -0.43, "asymmetry": 0.69, "Vzz_axis": "at 20° to its shortest bond (to O)", "isotope": "11B", "quadrupole_coupling_size_MHz": 0.421, "highest_NQR_line_MHz": 0.227}, "B4": {"Vzz_1e21_V_per_m2": 0.3, "asymmetry": 0.82, "Vzz_axis": "at 88° to its shortest bond (to O)", "isotope": "11B", "quadrupole_coupling_size_MHz": 0.299, "highest_NQR_line_MHz": 0.165}, "B5": {"Vzz_1e21_V_per_m2": 2.62, "asymmetry": 0.16, "Vzz_axis": "at 90° to its shortest bond (to O)", "isotope": "11B", "quadrupole_coupling_size_MHz": 2.57, "highest_NQR_line_MHz": 1.29}, "O1": {"Vzz_1e21_V_per_m2": 8.44, "asymmetry": 0.23, "isotope": "17O", "quadrupole_coupling_size_MHz": 5.22, "highest_NQR_line_MHz": 1.55}, "O2": {"Vzz_1e21_V_per_m2": 8.5, "asymmetry": 0.65, "isotope": "17O", "quadrupole_coupling_size_MHz": 5.26, "highest_NQR_line_MHz": 1.48}, "O3": {"Vzz_1e21_V_per_m2": 5.09, "asymmetry": 0.87, "isotope": "17O", "quadrupole_coupling_size_MHz": 3.15, "highest_NQR_line_MHz": 0.85}, "O4": {"Vzz_1e21_V_per_m2": 7.83, "asymmetry": 0.54, "isotope": "17O", "quadrupole_coupling_size_MHz": 4.85, "highest_NQR_line_MHz": 1.38}, "O5": {"Vzz_1e21_V_per_m2": -8.06, "asymmetry": 0.97, "isotope": "17O", "quadrupole_coupling_size_MHz": 4.99, "highest_NQR_line_MHz": 1.33}, "O6": {"Vzz_1e21_V_per_m2": -7.44, "asymmetry": 0.96, "isotope": "17O", "quadrupole_coupling_size_MHz": 4.6, "highest_NQR_line_MHz": 1.23}, "O7": {"Vzz_1e21_V_per_m2": 8.34, "asymmetry": 0.45, "isotope": "17O", "quadrupole_coupling_size_MHz": 5.16, "highest_NQR_line_MHz": 1.49}, "O8": {"Vzz_1e21_V_per_m2": 7.64, "asymmetry": 0.42, "isotope": "17O", "quadrupole_coupling_size_MHz": 4.73, "highest_NQR_line_MHz": 1.37}, "O9": {"Vzz_1e21_V_per_m2": -10.0, "asymmetry": 0.68, "isotope": "17O", "quadrupole_coupling_size_MHz": 6.21, "highest_NQR_line_MHz": 1.73}, "O10": {"Vzz_1e21_V_per_m2": -6.32, "asymmetry": 0.64, "isotope": "17O", "quadrupole_coupling_size_MHz": 3.91, "highest_NQR_line_MHz": 1.1}}}, "structure": {"cell": {"a": 8.801, "b": 7.631, "c": 12.674, "beta": 131.47}, "sites": [["La", "4e", 0.054, 0.1856, 0.2352], ["Co", "4e", 0.478, 0.5886, 0.8759], ["B", "4e", 0.0962, 0.6723, 0.6103], ["B", "4e", 0.1585, 0.5931, 0.0079], ["B", "4e", 0.2675, 0.0351, 0.0518], ["B", "4e", 0.3581, 0.583, 0.2677], ["B", "4e", 0.4896, 0.183, 0.9161], ["O", "4e", 0.032, 0.7195, 0.9924], ["O", "4e", 0.0836, 0.1085, 0.9145], ["O", "4e", 0.1202, 0.5387, 0.8913], ["O", "4e", 0.2193, 0.7222, 0.2418], ["O", "4e", 0.2268, 0.521, 0.6428], ["O", "4e", 0.3223, 0.535, 0.1392], ["O", "4e", 0.3171, 0.6251, 0.5098], ["O", "4e", 0.3278, 0.0786, 0.8149], ["O", "4e", 0.4383, 0.1538, 0.1274], ["O", "4e", 0.4404, 0.1552, 0.4336]], "relaxed_in": "r²SCAN+U (U = 2.3 eV on Co)", "starting_structure": "a measured one from the Crystallography Open Database"}, "ground_state": {"method": "r²SCAN+U", "program": "dft", "energy_above_hull_meV_per_atom": 0, "magnetic_order": "ferromagnetic", "kind_of_order_is_decided_in_this_method": false}, "notes_on_the_results": {"notes": ["By Löwdin's projections, B2's p orbital along the axis of Vzz holds 0.53 electrons, and the two across it 0.63 each on average; B3's p orbital along the axis of Vzz holds 0.59 electrons, and the two across it 0.58 each on average; B5's p orbital along the axis of Vzz holds 0.52 electrons, and the two across it 0.63 each on average. These counts move charge from anions to cations, so they compare only between sites with like neighbours, and to about 0.03 electron. In our tests an imbalance of under 0.2 electron followed the gradient poorly.", "Where the asymmetry is near 1, Vzz's sign and axis say little.", "The remaining notes are on the crystal's structure and ground state.", "The magnetic order is undecided, since the lowest states are too close to rank with confidence.", "The electrons with a U may settle in several states, and this is the lowest that a search found in this cell."]}, "run_times": {"this_property": ["r²SCAN+U single point with electric field gradients (68 atoms, 75 k-points, spin-polarised): 3.1 min on 16 vCPUs (AMD EPYC).", "r²SCAN+U single point (68 atoms, 75 k-points, spin-polarised): 3.4 min on 16 vCPUs (AMD EPYC).", "Together these used 1.7 vCPU-hours."]}}